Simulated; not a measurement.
{"title": "GeH₄(g) → GeH₃* + H*, at the two atoms of the upper terrace's last dimer (bare Si and bare Si) on otherwise H-covered Si(001)-2×1 with rebonded SB steps", "sort": "dissociative adsorption", "process": "epitaxy on Si from the vapour, or its doping, pretreatment or contamination", "equation": "GeH₄(g) → GeH₃* + H*", "surface": "H-covered Si(001)-2×1 with rebonded SB steps: a strip of the top layer, three dimers long, that repeats every eight surface spacings. The steps cross its dimer rows, and the lower terrace's first atoms are bonded to their edges. Each dangling bond bears H, except at the reacting site. The site is the two atoms of the upper terrace's last dimer (Si and Si), which are bare. What it costs to uncover a site isn't counted. In the equation, * marks a group on the surface.", "molecules": ["germane"], "series": [{"series": "dissociative adsorption, as the site changes (reaction: GeH₄(g) → GeH₃* + H*; crystal: Si; face: (001)-2×1 with rebonded SB steps; cover of the other sites: H)", "what_changes": "the site", "here": "at the two atoms of the upper terrace's last dimer (bare Si and bare Si)"}, {"series": "dissociative adsorption, as the reaction changes (crystal: Si; face: (001)-2×1 with rebonded SB steps; cover of the other sites: H; at the two atoms of the upper terrace's last dimer (bare Si and bare Si))", "what_changes": "the reaction", "here": "GeH₄(g) → GeH₃* + H*"}, {"series": "dissociative adsorption, as the cover of the other sites changes (reaction: GeH₄(g) → GeH₃* + H*; crystal: Si; face: (001)-2×1 with rebonded SB steps; at the two atoms of the upper terrace's last dimer (bare Si and bare Si))", "what_changes": "the cover of the other sites", "here": "H"}], "method": {"slab": "The slab has 7 atomic layers, and was built at the bulk's r²SCAN+rVV10 lattice constants. Its lowest two layers are held, as is the underside's ending of H. The top's reconstruction and cover were chosen, and weren't tested against others. For this record DFT relaxed all but the 128 held atoms of the slab's 294 (Si₂₀₄H₉₀), in a periodic cell of 15.37 by 30.75 Å at 90° (4.73 nm²) that is 25 Å high.", "dft": "Plane-wave PAW DFT in our DFT code, with a cutoff of 510 eV (around which the plane waves fade out), the single k-point (0.25, 0.25), Gaussian smearing of 0.02 eV and a dipole correction. Each gas is one molecule in a box, at the same cutoff. Structures were converged on r²SCAN+rVV10's own forces, to 0.03 eV/Å unless a doubt says otherwise, by our optimiser, in which a learned potential only chooses the next point. Each energy is then a single point with a search for lower electronic states, magnetic ones included. The values in HSE06-D3(BJ), rev-vdW-DF2 and RPBE are such single points on r²SCAN+rVV10's structures, and not those methods' own minima or saddles. RPBE has no dispersion term, so can put a state that dispersion binds, as it does a large adsorbed molecule, far too high.", "search": "Paths were searched with the potential PET-MAD (PET-MAD-S 1.6, learned from r²SCAN without spin), with D3(BJ) added. From 2 choices of reacting atoms it relaxed 98 poses with the bonds half made, tried to climb from 4 of them to saddles, and drove the bonds from 10 other starts, and found 10 paths, repeats included. 5 of the lowest paths were then tried in DFT. The record gives one that runs downhill from the gas if there is one, and otherwise the lowest, preferring those without side reactions. Each saddle has a negative curvature in DFT, and was followed down on both sides. A lower path, or another reaction altogether, may exist. Any barrier between the gas and the path's start wasn't searched for in DFT.", "clusters": "A value “on a cluster” is the slab's in HSE06-D3(BJ), plus the named method's less HSE06-D3(BJ)'s on H16GeSi9, which is cut from each structure around the reacting atoms, with H on its 12 cut bonds. A gas is its own cluster. Those runs are our DFT code's, all-electron and scalar-relativistic, with the functionals in x2c-TZVPPall with added diffuse functions, and with no counterpoise correction. CCSD(T) is on restricted Hartree–Fock orbitals, with a frozen core and frozen natural orbitals, in x2c-TZVPPall, and MP2 adds the step to x2c-QZVPPall with diffuse functions, without extrapolating. Whatever the cluster leaves out, such as most of a molecule's binding by dispersion, stays the hybrid's. As a test of the cut, the change from r²SCAN+rVV10 to HSE06-D3(BJ) in the barrier differs by 0.02 eV between cluster and slab, or 10% of that value.", "zero_point_terms": "They are harmonic, from the vibrations of 11 atoms at and around the reacting bonds, with all the others held. Each is for r²SCAN+rVV10's own states, and needn't suit a method whose value is between others."}, "known_errors": ["This sort of step missed our check against measurements. Against 3 measured activation energies of hydrides' and HCl's sticking on Si(001) and Ge(001), with zero-point terms added and the lowest of our mechanisms for each, r²SCAN+rVV10 was off by 0.33 eV on average (98% of their mean size), and too low in each. On the same structures the error was 0.26 eV (77%) in HSE06-D3(BJ), 0.21 eV (62%) in rev-vdW-DF2, 0.19 eV (57%) in RPBE. An apparent activation energy of sticking is only a rough measure of the saddle's energy from the gas.", "In 94 random steps of this kind, a second search with two to four times the tries found a path more than 0.1 eV lower, or one with no barrier, in 6, where barriers averaged 1.0 eV. Six slower ones hadn't ended, and neither search can find a mechanism that wasn't among its routes.", "On our structures, mostly of non-metals, VASP's single points repeated 133 of r²SCAN+rVV10's barriers to 0.008 eV on average (1% of their mean size), and 159 reaction energies to 0.012 eV (1%). A finer k-mesh moved such values by under 0.01 eV on average (under 1%), and by 0.17 eV at most.", "Energies are electronic ones, extrapolated to no smearing, with no zero-point, thermal or entropy terms and no spin–orbit coupling. They hold for this slab and coverage, and the slab's size wasn't varied for this case."], "reacting_bonds": {"site_and_mechanism": "GeH₃ goes to a surface Si atom and H to the other", "bonds_to_form": ["Ge295–Si3", "H296–Si4"], "bonds_to_break": ["Ge295–H296"]}, "outcome": "One saddle was found on the path.", "values": [{"quantity": "barrier", "definition": "The energy of the saddle less that of the path's start.", "eV": {"r²SCAN+rVV10": 0.24, "CCSD(T) on a cluster": 0.35, "HSE06-D3(BJ)": 0.24, "rev-vdW-DF2": 0.26, "RPBE": 0.28, "ωB97M-V on a cluster": 0.32}, "agreement": "The slab's 3 methods with dispersion span 0.02 eV, or 8% of r²SCAN+rVV10's value.", "zero_point_term_to_add_eV": {"r²SCAN+rVV10": -0.02}}, {"quantity": "saddle's energy from the gas", "definition": "The energy of the saddle less that of the reactants apart. It's negative where the saddle lies below the gas's level.", "eV": {"r²SCAN+rVV10": 0.04, "CCSD(T) on a cluster": 0.27, "HSE06-D3(BJ)": -0.06, "rev-vdW-DF2": 0.05, "RPBE": 0.34, "ωB97M-V on a cluster": 0.07}, "agreement": "The slab's 3 methods with dispersion disagree on the sign, and span 0.11 eV. RPBE, without dispersion, has the same sign as r²SCAN+rVV10.", "zero_point_term_to_add_eV": {"r²SCAN+rVV10": 0.0}}, {"quantity": "reverse barrier", "definition": "The energy of the saddle less that of the path's end.", "eV": {"r²SCAN+rVV10": 2.42, "CCSD(T) on a cluster": 2.61, "HSE06-D3(BJ)": 2.41, "rev-vdW-DF2": 2.25, "RPBE": 2.26, "ωB97M-V on a cluster": 2.57}, "agreement": "The slab's 3 methods with dispersion span 0.17 eV, or 7% of r²SCAN+rVV10's value.", "zero_point_term_to_add_eV": {"r²SCAN+rVV10": -0.05}}, {"quantity": "largest rise", "definition": "Each method's own largest rise from one state to a later one, between the reactants and the products, among the states that it calculated. In r²SCAN+rVV10 it's from the path's start to the saddle.", "eV": {"r²SCAN+rVV10": 0.24, "CCSD(T) on a cluster": 0.35, "HSE06-D3(BJ)": 0.24, "rev-vdW-DF2": 0.26, "RPBE": 0.34, "ωB97M-V on a cluster": 0.32}, "agreement": "The slab's 3 methods with dispersion span 0.02 eV, or 8% of r²SCAN+rVV10's value.", "zero_point_term_to_add_eV": {"r²SCAN+rVV10": -0.02}}, {"quantity": "adsorption energy", "definition": "The energy of the path's start less that of the reactants apart. It's negative where the gas binds, before it reacts. Only places near the reacting sites were searched.", "eV": {"r²SCAN+rVV10": -0.2, "CCSD(T) on a cluster": -0.08, "HSE06-D3(BJ)": -0.29, "rev-vdW-DF2": -0.22, "RPBE": 0.06, "ωB97M-V on a cluster": -0.25}, "agreement": "The slab's 3 methods with dispersion agree on the sign, and span 0.09 eV, or 45% of r²SCAN+rVV10's value. RPBE, without dispersion, has the opposite sign to r²SCAN+rVV10.", "zero_point_term_to_add_eV": {"r²SCAN+rVV10": 0.02}}, {"quantity": "reaction energy", "definition": "The energy of the path's end less that of the reactants apart. It's negative where the step releases energy. The product is the minimum in which this path ends, and may not be the lowest.", "eV": {"r²SCAN+rVV10": -2.38, "CCSD(T) on a cluster": -2.34, "HSE06-D3(BJ)": -2.47, "rev-vdW-DF2": -2.2, "RPBE": -1.91, "ωB97M-V on a cluster": -2.5}, "agreement": "The slab's 3 methods with dispersion agree on the sign, and span 0.27 eV, or 11% of r²SCAN+rVV10's value. RPBE, without dispersion, has the same sign as r²SCAN+rVV10.", "zero_point_term_to_add_eV": {"r²SCAN+rVV10": 0.05}}], "rate_constants": {"about": "log₁₀ of rates in s⁻¹ over one saddle at one site, by harmonic transition-state theory. Each takes its method's energies, and r²SCAN+rVV10's quantum vibrations of the atoms that the zero-point terms cover, with those under 50 cm⁻¹ raised to that. The spread is that of the methods with dispersion. It isn't the whole error, since tunnelling, other paths, anharmonic motion and the other atoms' entropy are left out. None is given where a barrier is too low for the theory, or from a molecule that the method binds by under 3kT. They haven't been checked against measurements, and aren't rates of growth or etching.", "tables": [{"of": "From the gas over the saddle. It's for a free site and an ideal gas at 1 Torr, and holds while adsorbed molecules mostly desorb again. None is given where they would mostly fill the site.", "rates": [{"celsius": 400, "log10_per_second": {"r²SCAN+rVV10": 2.0, "CCSD(T) on a cluster": 0.3, "HSE06-D3(BJ)": 2.7, "rev-vdW-DF2": 2.0, "RPBE": -0.3, "ωB97M-V on a cluster": 1.8}, "spread_in_decades": 2.4}, {"celsius": 600, "log10_per_second": {"r²SCAN+rVV10": 2.2, "CCSD(T) on a cluster": 0.9, "HSE06-D3(BJ)": 2.8, "rev-vdW-DF2": 2.2, "RPBE": 0.5, "ωB97M-V on a cluster": 2.1}, "spread_in_decades": 1.9}, {"celsius": 800, "log10_per_second": {"r²SCAN+rVV10": 2.4, "CCSD(T) on a cluster": 1.3, "HSE06-D3(BJ)": 2.9, "rev-vdW-DF2": 2.4, "RPBE": 1.0, "ωB97M-V on a cluster": 2.3}, "spread_in_decades": 1.6}, {"celsius": 1000, "log10_per_second": {"r²SCAN+rVV10": 2.6, "CCSD(T) on a cluster": 1.6, "HSE06-D3(BJ)": 3.0, "rev-vdW-DF2": 2.5, "RPBE": 1.4, "ωB97M-V on a cluster": 2.5}, "spread_in_decades": 1.4}]}, {"of": "From the path's start over the saddle. The molecule can desorb instead, so this doesn't rank gases by how readily they react.", "rates": [{"celsius": 400, "log10_per_second": {"r²SCAN+rVV10": 10.3, "CCSD(T) on a cluster": null, "HSE06-D3(BJ)": 10.3, "rev-vdW-DF2": 10.1, "RPBE": null, "ωB97M-V on a cluster": 9.7}}, {"celsius": 600, "log10_per_second": {"r²SCAN+rVV10": null, "CCSD(T) on a cluster": null, "HSE06-D3(BJ)": 10.7, "rev-vdW-DF2": null, "RPBE": null, "ωB97M-V on a cluster": 10.2}}, {"celsius": 800, "log10_per_second": {"r²SCAN+rVV10": null, "CCSD(T) on a cluster": null, "HSE06-D3(BJ)": 10.9, "rev-vdW-DF2": null, "RPBE": null, "ωB97M-V on a cluster": null}}]}, {"of": "Backwards from the path's end over the saddle.", "rates": [{"celsius": 400, "log10_per_second": {"r²SCAN+rVV10": -5.1, "CCSD(T) on a cluster": -6.5, "HSE06-D3(BJ)": -5.0, "rev-vdW-DF2": -3.8, "RPBE": -3.9, "ωB97M-V on a cluster": -6.2}, "spread_in_decades": 2.7}, {"celsius": 600, "log10_per_second": {"r²SCAN+rVV10": -1.0, "CCSD(T) on a cluster": -2.1, "HSE06-D3(BJ)": -0.9, "rev-vdW-DF2": 0.0, "RPBE": -0.1, "ωB97M-V on a cluster": -1.9}, "spread_in_decades": 2.1}, {"celsius": 800, "log10_per_second": {"r²SCAN+rVV10": 1.6, "CCSD(T) on a cluster": 0.7, "HSE06-D3(BJ)": 1.6, "rev-vdW-DF2": 2.4, "RPBE": 2.3, "ωB97M-V on a cluster": 0.9}, "spread_in_decades": 1.7}, {"celsius": 1000, "log10_per_second": {"r²SCAN+rVV10": 3.3, "CCSD(T) on a cluster": 2.6, "HSE06-D3(BJ)": 3.4, "rev-vdW-DF2": 4.0, "RPBE": 4.0, "ωB97M-V on a cluster": 2.7}, "spread_in_decades": 1.4}]}]}, "notes": ["HSE06-D3(BJ)'s values, and those on a cluster that build on them, are less sure, since the program warned of the path's start (dispersion reference change)."], "states": {"about": "All of these are r²SCAN+rVV10's, unless a key names another method. An atom's number is its place in the cell, and a bonded neighbour is any atom within about 1.3 times the sum of the covalent radii, which at a saddle can be a mere contact. Energies count from the surface before the step, with any arriving gas far away. An imaginary wavenumber is from DFT's curvature along a direction that the optimiser's model gave, so its size is a lower limit. Stiff vibrations are the harmonic ones above 1300 cm⁻¹, of the atoms around the reacting bonds alone. Bader's charges are left out where their basins were doubtful, and on a slab with covalent bonds between like atoms, where their signs can mislead. Löwdin's are on another scale, and are too positive by the electrons that their orbitals miss, as their mean shows. Atoms' moments are Hirshfeld's. A slab's gap and edges are those of the whole thin slab at its k-points, surface states and underside included, so they aren't the material's own. Those points omit Γ, so they can overstate even the slab's gap, and serve only to compare states. Where a molecule has no bound empty level, its LUMO is a state of its box. The dipole is the whole cell's, and is positive where its positive end is on top.", "in_order": [{"state": "the surface before the step", "is": "a minimum", "bonded_neighbours_Å": {"Si3": "Si4 2.25, Si27 2.40, Si31 2.41", "Si4": "Si3 2.25, Si32 2.42, Si28 2.43"}, "loewdin_charges_e": {"Si3": 0.1, "Si4": -0.06, "mean of all atoms": 0.04}, "moments_muB": {"cell": 0.0, "Si4": -0.17, "Si3": 0.15}, "gap_eV": {"r²SCAN+rVV10": 0.88, "HSE06-D3(BJ)": 1.2}, "band_edges_from_the_vacuum_eV": {"r²SCAN+rVV10": {"highest_filled": -4.82, "lowest_empty": -3.94}, "HSE06-D3(BJ)": {"highest_filled": -4.94, "lowest_empty": -3.75}}, "dipole_e_Å": 0.43}, {"state": "the arriving gas", "is": "a molecule of GeH₄", "lengths_Å": {"Ge295–H296": 1.52}, "stiff_vibrations_per_cm": [2165, 2175, 2176, 2176], "bonded_neighbours_Å": {"Ge295": "H296 1.52, H299 1.52, H298 1.52, H297 1.52", "H296": "Ge295 1.52"}, "loewdin_charges_e": {"Ge295": 0.39, "H296": -0.04, "mean of all atoms": 0.04}, "homo_lumo_gap_eV": {"r²SCAN+rVV10": 8.5, "HSE06-D3(BJ)": 8.66}}, {"state": "the path's start", "is": "a minimum", "energy_eV": -0.2, "lengths_Å": {"Ge295–Si3": 3.91, "H296–Si4": 1.92, "Ge295–H296": 1.58}, "stiff_vibrations_per_cm": [1792, 2139, 2194, 2210], "bonded_neighbours_Å": {"Si3": "Si4 2.34, Si31 2.47, Si27 2.47", "Si4": "Si3 2.34, Si28 2.42, Si32 2.45", "Ge295": "H299 1.51, H297 1.51, H298 1.52, H296 1.58", "H296": "Ge295 1.58"}, "loewdin_charges_e": {"Si3": -0.19, "Si4": 0.22, "Ge295": 0.49, "H296": -0.07, "mean of all atoms": 0.04}, "gap_eV": {"r²SCAN+rVV10": 0.95, "HSE06-D3(BJ)": 1.31}, "dipole_e_Å": 0.78}, {"state": "the saddle", "is": "a saddle", "energy_eV": 0.04, "lengths_Å": {"Ge295–Si3": 3.07, "H296–Si4": 1.61, "Ge295–H296": 1.77}, "angles_deg": {"H296–Ge295–Si3": 74, "Ge295–H296–Si4": 120}, "imaginary_wavenumber_per_cm": 186, "stiff_vibrations_per_cm": [1623, 2058, 2147, 2194], "bonded_neighbours_Å": {"Si3": "Si4 2.39, Si31 2.47, Si27 2.48", "Si4": "H296 1.61, Si3 2.39, Si28 2.45, Si32 2.46, Ge295 2.93", "Ge295": "H297 1.51, H299 1.52, H298 1.54, H296 1.77, Si4 2.93", "H296": "Si4 1.61, Ge295 1.77"}, "loewdin_charges_e": {"Si3": -0.2, "Si4": 0.22, "Ge295": 0.51, "H296": -0.05, "mean of all atoms": 0.04}, "gap_eV": {"r²SCAN+rVV10": 0.97, "HSE06-D3(BJ)": 1.34}, "dipole_e_Å": 0.77}, {"state": "the path's end", "is": "a minimum", "energy_eV": -2.38, "lengths_Å": {"Ge295–Si3": 2.38, "H296–Si4": 1.49, "Ge295–H296": 3.77}, "stiff_vibrations_per_cm": [2114, 2128, 2132, 2147], "bonded_neighbours_Å": {"Si3": "Ge295 2.38, Si4 2.42, Si27 2.44, Si31 2.46", "Si4": "H296 1.49, Si3 2.42, Si28 2.44, Si32 2.46", "Ge295": "H297 1.53, H298 1.53, H299 1.53, Si3 2.38", "H296": "Si4 1.49"}, "loewdin_charges_e": {"Si3": 0.05, "Si4": 0.16, "Ge295": 0.25, "H296": -0.05, "mean of all atoms": 0.04}, "gap_eV": {"r²SCAN+rVV10": 1.42, "HSE06-D3(BJ)": 1.85}, "dipole_e_Å": 0.45}]}, "structures": {"about": "Positions in Å of the reacting groups and the atoms that hold them, with the vacuum along +z. The slab is periodic in its plane, so two bonded atoms may be printed a cell apart. The minima and saddles are r²SCAN+rVV10's.", "the path's start": "Si3 8.29 15.06 15.09; Si4 10.57 15.07 14.56; Si27 7.75 13.17 13.60; Si28 11.48 13.07 13.55; Si31 7.81 17.13 13.83; Si32 11.41 17.23 13.78; Ge295 11.17 15.46 17.71; H296 11.52 15.04 16.23; H297 10.33 14.33 18.26; H298 12.51 15.61 18.43; H299 10.41 16.77 17.61", "the saddle": "Si3 8.29 15.07 15.07; Si4 10.65 15.07 14.67; Si27 7.74 13.16 13.59; Si28 11.48 13.06 13.55; Si31 7.80 17.14 13.82; Si32 11.42 17.24 13.78; Ge295 10.11 15.54 17.51; H296 11.19 15.05 16.19; H297 9.37 14.37 18.12; H298 11.45 15.72 18.25; H299 9.43 16.89 17.45", "the path's end": "Si3 8.40 15.07 14.90; Si4 10.81 15.07 14.90; Si27 7.75 13.13 13.56; Si28 11.47 13.13 13.57; Si31 7.81 17.18 13.79; Si32 11.41 17.18 13.80; Ge295 7.62 15.13 17.14; H296 11.30 15.07 16.31; H297 7.95 13.83 17.87; H298 8.27 16.29 17.90; H299 6.11 15.32 17.18"}, "run_times": ["relaxations with the learned potential PET-MAD and D3(BJ) (294 atoms): 118 s on 8 vCPUs (AMD EPYC).", "search for the step's paths with the learned potential PET-MAD and D3(BJ) (299 atoms): 2,749 s on 16 vCPUs (Intel Xeon).", "r²SCAN+rVV10 relaxation in our DFT code, with the learned potential PET-MAD choosing the steps, 4 runs (294 to 299 atoms): 231 to 1,413 s each on 16 vCPUs (AMD EPYC).", "a run of our DFT code that needed more memory, 11 runs (294 to 299 atoms): 132 to 3,623 s each on 16 vCPUs (AMD EPYC, Intel Xeon).", "r²SCAN+rVV10 single point in our DFT code, with a search for lower electronic states, 8 runs (294 to 299 atoms): 369 to 941 s each on 32 vCPUs (AMD EPYC, Intel Xeon).", "r²SCAN+rVV10 relaxation of a molecule in our DFT code, with the learned potential PET-MAD choosing the steps (5 atoms): 18 s on 8 vCPUs (AMD EPYC).", "r²SCAN+rVV10 single point of a molecule in our DFT code, with a search for lower electronic states (5 atoms): 19 s on 8 vCPUs (AMD EPYC).", "r²SCAN+rVV10 search for saddles and their ends in our DFT code, with the learned potential PET-MAD choosing the steps (299 atoms): 10,798 s on 16 vCPUs (AMD EPYC).", "r²SCAN+rVV10 relaxation in our DFT code, with the learned potential PET-MAD choosing the steps (299 atoms): 1,619 s on 32 vCPUs (AMD EPYC).", "rev-vdW-DF2 single point of a molecule in our DFT code, with a search for lower electronic states (5 atoms): 11 s on 8 vCPUs (AMD EPYC).", "RPBE single point of a molecule in our DFT code, with a search for lower electronic states (5 atoms): 6 s on 8 vCPUs (AMD EPYC).", "HSE06-D3(BJ) single point of a molecule in our DFT code, with a search for lower electronic states (5 atoms): 16 s on 8 vCPUs (AMD EPYC).", "rev-vdW-DF2 single point in our DFT code, with a search for lower electronic states (294 atoms): 308 s on 32 vCPUs (AMD EPYC).", "RPBE single point in our DFT code, with a search for lower electronic states (294 atoms): 599 s on 16 vCPUs (Intel Xeon).", "HSE06-D3(BJ) single point in our DFT code, with a search for lower electronic states (294 atoms): 80 s on one H100.", "rev-vdW-DF2 single points on 3 structures in our DFT code, with a search for lower electronic states (299 atoms): 599 s on 32 vCPUs (AMD EPYC).", "RPBE single points on 3 structures in our DFT code, with a search for lower electronic states (299 atoms): 762 s on 16 vCPUs (AMD EPYC).", "HSE06-D3(BJ) single points on 3 structures in our DFT code, with a search for lower electronic states (299 atoms): 145 s on one H200.", "r²SCAN+rVV10 force constants by finite differences in our DFT code, 4 runs (294 to 299 atoms): 1,394 to 3,759 s each on 16 vCPUs (AMD EPYC, Intel Xeon).", "r²SCAN+rVV10 force constants by finite differences in our DFT code (5 atoms): 53 s on 8 vCPUs (AMD EPYC).", "single points of a molecule or a capped cluster in HSE06-D3(BJ), ωB97M-V, r²SCAN+rVV10, in a triple-zeta basis, in our DFT code, 5 runs (5 to 26 atoms): 4 to 59 s each on 8 vCPUs (AMD EPYC).", "CCSD(T) of a molecule or a capped cluster in a triple-zeta basis, with MP2 in a quadruple-zeta one, in our DFT code, 4 runs (21 to 26 atoms): 117 to 270 s each on 32 vCPUs (AMD EPYC, Intel Xeon).", "CCSD(T) of a molecule or a capped cluster in a triple-zeta basis, with MP2 in a quadruple-zeta one, in our DFT code (5 atoms): 5 s on 8 vCPUs (AMD EPYC)."]}